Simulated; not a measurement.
{"formula": "SrMgZn2In2", "space_group": "P-3m1", "property": "Bader charges", "method": {"name": "r²SCAN, with Bader's analysis of the density", "program": "our DFT code", "known_error": "In our tests on over 100 crystals, our DFT code's and VASP's mean charges of an element differed by 0.01 e in the median, and by about 0.3 e at most, in perchlorates, where our DFT code's match a calculation with all the electrons."}, "notes": ["A Bader charge is not an oxidation state: in a salt it's usually smaller, and in an alloy it also counts how the atoms share the space.", "Our own script averages the atoms' charges, and gives any maximum of the density on a bond between two like atoms of a non-metal or metalloid to those atoms.", "Electrons between the atoms, as in an electride, count as an atom's unless the density has a maximum there."], "structure": {"cell": {"a": 4.633, "c": 7.647}, "sites": [["Sr", "1a", 0, 0, 0], ["Mg", "1b", 0, 0, 0.5], ["Zn", "2d", "1/3", "2/3", 0.2973], ["In", "2d", "1/3", "2/3", 0.711]], "relaxed_in": "r²SCAN", "starting_structure": "a calculated one from the Alexandria database"}, "values": {"mean_charges_e": {"Sr": 1.35, "Mg": 1.52, "Zn": -0.62, "In": -0.81}, "mean_basin_volumes_Å3": {"Sr": 21.0, "Mg": 7.4, "Zn": 24.3, "In": 32.5}}, "ground_state": {"method": "r²SCAN", "program": "our DFT code", "energy_above_hull_meV_per_atom": 96, "magnetic_order": "none"}, "run_times": {"this_property": ["Our DFT code, r²SCAN single point with Bader charges (6 atoms, 756 k-points): 19 s on 4 vCPUs (Intel Xeon)."]}}